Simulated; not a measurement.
{"formula": "ZrO2", "space_group": "P2_1/c", "property": "a dopant's or impurity's charge states, levels and formation energy", "of": {"defect": "Li on Zr's site"}, "series": ["Guests on Zr's site in ZrO2 (P2_1/c)", "Li on Zr's site in different crystals"], "results": {"r²SCAN": {"method": {"name": "r²SCAN supercell at one k-point, searched from several starting structures in PBEsol, corrected for its size, and set against HSE06's band edges, with the energies of the states that are stable or nearly so from a larger supercell of 144 atoms", "program": "VASP 6.6.1 for the supercells and the alignment of the band edges, and our DFT code for the host's permittivities, gap in HSE06 and competing phases, with our own scripts for the search, the relaxations and the size correction", "known_error": "As it's run here, against 16 measured levels of s and p elements on a site (12 in Si or Ge), this method was 0.09 eV off on average, or 7% of the gap (34% at worst), where guessing mid-gap is 31% off. That passed our mark. It gave no value for 2 more. The tests of the method as it's run here weren't blind: the calculation, and our rules for which values count, were refined after results on those cases had been seen, though nothing was fitted to them. Formation energies were checked only for 8 interstitial 3d metals in Si, and were 0.43 eV (16%) from measured ones on average, and mostly too low.", "formation_energies": "They are VASP's, all lowered by 0.03 eV, which is our DFT code's difference from it on single points at a charge of −3, each with its own elements. That is because VASP's PAW files here are lighter."}, "values": {"host_band_gap_in_HSE06_eV": 5.21, "stable_charges": [1, 0, -1, -3], "transition_levels": [{"charges": "+1/0", "above_valence_band_eV": 1.38, "below_conduction_band_eV": 3.83}, {"charges": "0/-1", "above_valence_band_eV": 1.47, "below_conduction_band_eV": 3.73}, {"charges": "-1/-3", "above_valence_band_eV": 1.58, "below_conduction_band_eV": 3.63}], "formation_energy_with_fermi_level_at_valence_band_top_eV": {"+1": 3.01, "0": 4.39, "-1": 5.87, "-3": 9.02}, "formation_energy_with_fermi_level_in_mid_gap_eV": 1.21, "growth_for_these_energies": {"favours_the_defect": "most", "chemical_potentials_from_elements_at_0_K_eV": {"Li": -2.71, "Zr": -9.04}, "in_equilibrium_with": ["O₂ gas at 1000 K and 1 bar", "solid Li₂ZrO₃ from the Materials Project"]}, "unpaired_electrons": {"+1": 0, "0": 1, "-1": 0, "-3": 0}, "capture_of_a_carrier": {"charge_before": 0, "captures": "electron", "zero_phonon_line_eV": 3.74, "relaxation_energy_eV": 1.28, "mean_phonon_energy_meV": 80, "huang_rhys_factor": 16.0, "classical_barrier_to_nonradiative_capture_eV": 1.17, "emission_peak_if_radiative_eV": 2.45, "emission_width_at_300_K_eV": 0.79}, "further_charges_may_be_stable": true}, "bader_charges": {"method": "Bader's partition of r²SCAN's density in our DFT code, on VASP's structures and spins, in units of e. They are usually much smaller than formal charges.", "by_the_cell's_charge": {"+1": {"guest": 0.9, "atom_that_it_replaces": 2.69, "nearest_neighbours": [{"element": "O", "count": 5, "mean_charge": -1.12, "in_the_perfect_crystal": -1.36}]}, "0": {"guest": 0.91, "atom_that_it_replaces": 2.69, "nearest_neighbours": [{"element": "O", "count": 4, "mean_charge": -1.11, "in_the_perfect_crystal": -1.34}]}, "−1": {"guest": 0.91, "atom_that_it_replaces": 2.69, "nearest_neighbours": [{"element": "O", "count": 5, "mean_charge": -1.1, "in_the_perfect_crystal": -1.34}]}, "−3": {"guest": 0.92, "atom_that_it_replaces": 2.69, "nearest_neighbours": [{"element": "O", "count": 3, "mean_charge": -1.31, "in_the_perfect_crystal": -1.32}]}}}, "second_code": {"method": "Our DFT code repeated the stable states in r²SCAN as single points on VASP's structures and spins, with its own PAW files and its own energies of the elements. It then searched each for a lower electronic state, with the spin free and the atoms held. The structures, the band edges, any change in a larger supercell and any hydrogen-like estimate are taken from the first calculation, so those aren't checked.", "levels_above_valence_band": {"(+1/0)": {"VASP_eV": 1.38, "dft_eV": 1.38, "difference_as_percent_of_the_gap": 0.0}, "(0/−1)": {"VASP_eV": 1.47, "dft_eV": 1.52, "difference_as_percent_of_the_gap": 0.9}, "(−1/−3)": {"VASP_eV": 1.58, "dft_eV": 1.57, "difference_as_percent_of_the_gap": -0.2}}, "formation_energy_from_the_elements_in_mid_gap": {"VASP_eV": 7.57, "dft_eV": 7.54, "difference_as_percent": -0.3}, "search_by_charge": {"+1": "It found no state more than 0.05 eV lower.", "0": "It found no state more than 0.05 eV lower.", "−1": "It found no state more than 0.05 eV lower.", "−3": "It found no state more than 0.05 eV lower."}}, "g0w0": {"method": "Our DFT code ran G₀W₀ from r²SCAN, without spin–orbit coupling, on the host's own cell, with a k-mesh of 3×3×3, and on the defect's closed shells, with the supercell's 72 sites and one k-point. A closed shell's quasiparticle gives the level with the atoms held, and our own code corrects that for the cell's size, taking its charge as a point. VASP's energy of the relaxation that follows is added where an electron leaves, and subtracted where one arrives. A level that takes several electrons at once is the mean of its steps. These levels weren't converged in the cell's size or checked against measurements, and a d or f level can depend strongly on the functional from which G₀W₀ starts.", "host's_gap_eV": 5.5, "levels": {"(+1/0)": {"r²SCAN's_level_as_percent_of_HSE06's_gap": 27, "G₀W₀'s_level_above_its_valence_band_eV": 1.67, "as_percent_of_its_gap": 30, "steps": [{"from_charge": 1, "to_charge": 0, "G₀W₀'s_level_with_the_atoms_held_eV": 4.84, "r²SCAN's_relaxation_energy_eV": 3.24, "change_in_a_larger_supercell_eV": 0.08}]}, "(0/−1)": {"r²SCAN's_level_as_percent_of_HSE06's_gap": 28, "G₀W₀'s_level_above_its_valence_band_eV": 1.15, "as_percent_of_its_gap": 21, "steps": [{"from_charge": -1, "to_charge": 0, "G₀W₀'s_level_with_the_atoms_held_eV": 0.35, "r²SCAN's_relaxation_energy_eV": 0.81, "change_in_a_larger_supercell_eV": -0.01}]}}}}, "HSE06": {"method": {"name": "HSE06 supercell at one k-point, with the atoms relaxed from where r²SCAN left them after a search in PBEsol, and corrected for its size, with r²SCAN's changes of energy in a larger supercell of 144 atoms", "program": "Our DFT code, after the semilocal runs in VASP 6.6.1, with our own scripts for the search, the relaxations and the size correction", "known_error": "As it's run here, against 18 measured levels of s and p elements on a site (13 in Si or Ge), this method was 0.08 eV off on average, or 9% of the gap (36% at worst), and mostly too high, where guessing mid-gap is 32% off. That passed our mark. The tests of the method as it's run here weren't blind: the calculation, and our rules for which values count, were refined after results on those cases had been seen, though nothing was fitted to them."}, "values": {"host_band_gap_eV": 5.29, "stable_charges": [1, -1, -3], "further_charges_may_be_stable": true, "transition_levels": [{"charges": "+1/-1", "above_valence_band_eV": 1.6, "below_conduction_band_eV": 3.68}, {"charges": "-1/-3", "above_valence_band_eV": 1.66, "below_conduction_band_eV": 3.63}]}}, "DD-RSH-CAM": {"method": {"name": "DD-RSH-CAM supercell at one k-point, with the atoms relaxed from where r²SCAN left them after a search in PBEsol, and corrected for its size, with r²SCAN's changes of energy in a larger supercell of 144 atoms", "program": "Our DFT code, after the semilocal runs in VASP 6.6.1, with our own scripts for the search, the relaxations and the size correction", "known_error": "As it's run here, against 16 measured levels of s and p elements on a site (13 in Si or Ge), this method was 0.10 eV off on average, or 10% of the gap (42% at worst), and mostly too high, where guessing mid-gap is 31% off. That passed our mark. It gave no value for 2 more. The tests of the method as it's run here weren't blind: the calculation, and our rules for which values count, were refined after results on those cases had been seen, though nothing was fitted to them."}, "values": {"host_band_gap_eV": 6.33, "stable_charges": [1, 0, -3], "further_charges_may_be_stable": true, "transition_levels": [{"charges": "+1/0", "above_valence_band_eV": 2.25, "below_conduction_band_eV": 4.08}, {"charges": "0/-3", "above_valence_band_eV": 2.38, "below_conduction_band_eV": 3.95}]}}}, "agreement": "The functionals r²SCAN, HSE06 and DD-RSH-CAM agree that this defect can turn positive (a donor level) or negative (an acceptor level), but not on its charges: in r²SCAN it is stable at a charge of +1, 0, −1 and −3; in HSE06 at +1, −1 and −3; in DD-RSH-CAM at +1, 0 and −3. A level counts here however deep it is, and needn't dope the crystal. Further charges may be stable in each. Of the levels that can be compared, (+1/0) differs most: r²SCAN and DD-RSH-CAM put it 26% and 36% of the way up their gaps, and differ by 10% of the gap. These results aren't independent: the hybrids start from r²SCAN's structures and spins, or from each other's, and try no other charge, and r²SCAN takes HSE06's band edges.", "formation_energy_from_the_elements_in_mid_gap": {"about": "The guest comes from its element at 0 K, and any atom that it replaces returns to its own, so no compound limits their chemical potentials. The Fermi level is in the middle of HSE06's gap, and each method has its own lowest charge there. The elements have r²SCAN's structures and magnetic orders in each method, but for weak moments and moves worth under 0.05 eV, and any change that r²SCAN found in a larger supercell is added in each. Unless it's noted otherwise, the r²SCAN and rev-vdW-DF2 values are VASP's, shifted by our DFT code's difference from it on single points in r²SCAN. The HSE06 value comes from the same code and supercells as its levels, with no dispersion forces. The rev-vdW-DF2 value comes from single points in VASP on r²SCAN's structures and spins, at each charge within 0.5 eV of the lowest in r²SCAN. HSE06's and rev-vdW-DF2's formation energies haven't been checked against measurements. HSE06's value rests on elemental Zr, and a hybrid is poorly suited to a metal with partly filled d bands.", "r²SCAN": {"program": "VASP, shifted towards our DFT code", "charge": -3, "energy_eV": 7.54}, "HSE06": {"program": "our DFT code", "charge": -3, "energy_eV": 7.52, "by_charge_with_fermi_level_at_valence_band_top_eV": {"+1": 8.93, "−1": 12.13, "−3": 15.45}}, "rev-vdW-DF2": {"program": "VASP, shifted towards our DFT code", "charge": -3, "energy_eV": 6.81}, "agreement": {"on_the_sign": "they agree", "spread_eV": 0.73, "spread_as_percent_of_the_mean_size": 10}}, "explaining_quantities": {"about": "These are for the first supercell, and the charges that came out stable, except those whose energy is only an estimate. Each functional relaxes from the last one's structure, and stops once it's predicted to gain under 8 meV more (16 in r²SCAN, after its first step), so distances may be a few hundredths of an Å off its own minimum, or still the last one's. One k-point can split bonds that should be equal, by as much as 6% for a soft centre in a narrow gap, and so a splitting of that size doesn't show a real distortion. A guest's move off its site may be false too. Orbitals are Kohn–Sham ones at the supercell's one k-point, which misses the band edges, and count from that functional's own valence-band top with no correction for the cell's charge, so they aren't transition levels. The nearest atoms needn't all be bonded.", "host_band_edges_on_r²SCAN's_structure_with_the_mean_potentials_aligned": {"r²SCAN": {"valence_band_top_eV": 0.0, "conduction_band_bottom_eV": 4.15}, "HSE06": {"valence_band_top_eV": -0.7, "conduction_band_bottom_eV": 4.51}}, "host_static_permittivity_in_r²SCAN_principal_values": [16.5, 21.0, 22.8], "r²SCAN": {"moments_and_shares": "within VASP's atomic spheres", "nearest_atoms_of_the_replaced_atom_Å": {"O": [2.06, 2.07, 2.15, 2.16, 2.17, 2.26, 2.26]}, "by_charge": {"+1": {"nearest_atoms_Å": {"O": [1.92, 1.95, 2.02, 2.03, 2.09, 2.6, 2.65]}, "guest_off_its_site_Å": 0.8, "largest_move_of_a_host_atom_Å": 1.54, "the_cell's_moment_μB": 0, "highest_filled_orbital": {"eV": -0.06, "percent_on_the_guest": 0}, "lowest_empty_orbital": {"eV": 3.3, "percent_on_the_guest": 0}}, "0": {"nearest_atoms_Å": {"O": [1.93, 1.95, 2.1, 2.35, 2.46, 2.49, 2.62]}, "guest_off_its_site_Å": 0.47, "largest_move_of_a_host_atom_Å": 0.96, "the_cell's_moment_μB": 1, "moment_on_the_guest_μB": 0.0, "highest_filled_orbital": {"eV": -0.03, "percent_on_the_guest": 0}, "lowest_empty_orbital": {"eV": 1.05, "percent_on_the_guest": 0}}, "-1": {"no_atom_moved_in_this_functional": true, "nearest_atoms_Å": {"O": [1.96, 2.07, 2.07, 2.22, 2.26, 2.57, 2.58]}, "guest_off_its_site_Å": 0.32, "largest_move_of_a_host_atom_Å": 0.82, "the_cell's_moment_μB": 0, "highest_filled_orbital": {"eV": 0.33, "percent_on_the_guest": 0}, "lowest_empty_orbital": {"eV": 3.79, "percent_on_the_guest": 0}}, "-3": {"no_atom_moved_in_this_functional": true, "nearest_atoms_Å": {"O": [1.95, 2.04, 2.18, 2.38, 2.44, 2.49, 2.65]}, "guest_off_its_site_Å": 0.24, "largest_move_of_a_host_atom_Å": 0.2, "the_cell's_moment_μB": 0, "highest_filled_orbital": {"eV": 0.08, "percent_on_the_guest": 0}, "lowest_empty_orbital": {"eV": 4.36, "percent_on_the_guest": 0}}}}, "HSE06": {"moments_and_shares": "Hirshfeld's and Voronoi's, in our DFT code", "nearest_atoms_of_the_replaced_atom_Å": {"O": [2.06, 2.06, 2.15, 2.15, 2.17, 2.26, 2.27]}, "by_charge": {"+1": {"nearest_atoms_Å": {"O": [1.92, 1.96, 2.02, 2.04, 2.11, 2.6, 2.64]}, "guest_off_its_site_Å": 0.79, "largest_move_of_a_host_atom_Å": 1.62, "the_cell's_moment_μB": 0, "highest_filled_orbital": {"eV": -0.04, "percent_on_the_guest": 0}, "lowest_empty_orbital": {"eV": 5.27, "percent_on_the_guest": 0}}, "-1": {"nearest_atoms_Å": {"O": [1.95, 2.07, 2.08, 2.24, 2.26, 2.59, 2.6]}, "guest_off_its_site_Å": 0.35, "largest_move_of_a_host_atom_Å": 0.83, "the_cell's_moment_μB": 0, "highest_filled_orbital": {"eV": 0.37, "percent_on_the_guest": 1}, "lowest_empty_orbital": {"eV": 5.29, "percent_on_the_guest": 0}}, "-3": {"nearest_atoms_Å": {"O": [1.94, 2.05, 2.17, 2.39, 2.47, 2.49, 2.66]}, "guest_off_its_site_Å": 0.24, "largest_move_of_a_host_atom_Å": 0.21, "the_cell's_moment_μB": 0, "highest_filled_orbital": {"eV": 0.02, "percent_on_the_guest": 0}, "lowest_empty_orbital": {"eV": 5.49, "percent_on_the_guest": 0}}}}, "DD-RSH-CAM": {"moments_and_shares": "Hirshfeld's and Voronoi's, in our DFT code", "nearest_atoms_of_the_replaced_atom_Å": {"O": [2.05, 2.07, 2.14, 2.14, 2.16, 2.27, 2.29]}, "by_charge": {"+1": {"nearest_atoms_Å": {"O": [1.91, 1.97, 2.02, 2.04, 2.14, 2.6, 2.66]}, "guest_off_its_site_Å": 0.77, "largest_move_of_a_host_atom_Å": 1.66, "the_cell's_moment_μB": 0, "highest_filled_orbital": {"eV": -0.05, "percent_on_the_guest": 0}, "lowest_empty_orbital": {"eV": 6.39, "percent_on_the_guest": 0}}, "0": {"nearest_atoms_Å": {"O": [1.91, 1.93, 2.08, 2.4, 2.52, 2.65, 2.73]}, "guest_off_its_site_Å": 0.6, "largest_move_of_a_host_atom_Å": 1.08, "the_cell's_moment_μB": 1, "moment_on_the_guest_μB": 0.0, "highest_filled_orbital": {"eV": -0.05, "percent_on_the_guest": 0}, "lowest_empty_orbital": {"eV": 4.23, "percent_on_the_guest": 2}}, "-3": {"nearest_atoms_Å": {"O": [1.95, 2.05, 2.15, 2.42, 2.5, 2.53, 2.67]}, "guest_off_its_site_Å": 0.26, "largest_move_of_a_host_atom_Å": 0.22, "the_cell's_moment_μB": 0, "highest_filled_orbital": {"eV": 0.05, "percent_on_the_guest": 0}, "lowest_empty_orbital": {"eV": 6.54, "percent_on_the_guest": 0}}}}}, "structure": {"host": {"relaxed_in": "r²SCAN", "relaxed_by": "our DFT code", "cell": {"a": 5.153, "b": 5.225, "c": 5.33, "beta": 99.41}, "sites": [["Zr", "4e", 0.2239, 0.0421, 0.2903], ["O", "4e", 0.0504, 0.7427, 0.5221], ["O", "4e", 0.4311, 0.167, 0.6554]], "starting_structure": "a measured one from the Crystallography Open Database"}, "defect_in_r²SCAN": {"supercell_vectors_Å": [[6.014, -5.225, -5.27], [6.014, 5.225, -5.27], [3.43, 0.0, 10.51]], "the_16_nearest_atoms_from_the_guest_by_charge_Å": {"+1": [["O", 1.82, 0.41, 0.45], ["O", 0.02, -1.43, -1.33], ["O", -0.91, 1.29, 1.25], ["O", -0.42, 1.23, -1.55], ["O", -0.44, -1.51, 1.39], ["O", 2.05, 1.55, -0.39], ["O", 1.67, 0.85, 1.87], ["Zr", -1.45, -2.49, -0.27], ["O", -2.73, -1.02, 0.49], ["Zr", -1.45, 2.68, -0.26], ["Zr", -1.94, -0.36, 2.34], ["Zr", -1.0, -0.32, -2.89], ["Zr", 1.12, 2.28, -2.5], ["Zr", 0.26, 2.33, 2.72], ["O", -2.3, -1.76, -2.16], ["O", -3.2, 1.58, -0.6]], "0": [["O", -0.69, -1.11, -1.42], ["O", 1.81, -0.61, 0.4], ["O", -1.15, -1.14, 1.33], ["O", 1.04, 2.09, 0.3], ["O", 1.05, 1.59, 1.56], ["O", -1.02, 1.58, -1.63], ["O", -1.65, 1.62, 1.22], ["Zr", -2.19, -2.11, -0.34], ["Zr", 2.61, -0.03, 2.19], ["Zr", -1.72, 0.02, -2.95], ["Zr", -2.66, 0.02, 2.28], ["O", 1.18, -3.24, -0.64], ["O", 2.19, -1.53, -2.28], ["O", 1.26, -1.34, 3.01], ["Zr", 2.87, -2.13, -0.33], ["O", -3.49, -0.72, 0.46]], "-1": [["O", 1.73, -0.85, 0.36], ["O", -0.78, -1.23, -1.47], ["O", 1.02, 1.8, 0.12], ["O", -1.26, -1.29, 1.3], ["O", 0.96, 1.34, 1.55], ["O", -1.77, 1.48, 1.13], ["O", -1.19, 1.47, -1.75], ["Zr", -2.27, -2.24, -0.39], ["Zr", 2.46, -0.16, 2.12], ["Zr", -1.83, -0.11, -3.01], ["O", 1.15, -1.5, 2.98], ["Zr", -2.75, -0.14, 2.25], ["O", 2.1, -1.66, -2.34], ["Zr", -2.21, 2.85, -0.39], ["Zr", -0.58, 2.5, 2.58], ["O", 1.11, -3.39, -0.72]], "-3": [["O", 1.61, -1.07, 0.23], ["O", 0.95, 1.62, -0.8], ["O", 0.56, 0.71, 1.98], ["O", -0.93, -1.51, -1.59], ["O", -1.4, -1.61, 1.19], ["O", -1.92, 1.22, 1.01], ["O", -1.49, 1.19, -1.84], ["Zr", 2.21, -0.39, 2.08], ["Zr", -0.66, 2.16, 2.54], ["Zr", 0.23, 2.17, -2.65], ["Zr", -2.41, -2.52, -0.5], ["Zr", -2.39, 2.57, -0.48], ["Zr", -2.84, -0.38, 2.11], ["O", 1.07, -1.94, 2.84], ["O", 3.38, 1.17, 0.9], ["O", 1.96, -1.95, -2.45]]}}}, "notes": {"on all the methods": ["Charges from +1 to −3 were calculated, in a supercell of 72 atoms whose images lie 9.6 Å apart. There, at one mean-value k-point, away from Γ, VASP relaxed 108 defect structures with PBEsol, and then, with r²SCAN, the best at each charge that the defect held. A relaxation stops, often at its first step in the second functional, once it is predicted to gain under 4 meV more in the first or 8 meV in the second (16 after its first step), and that gain is counted. One that runs out of steps may have up to 50 meV left. The size correction (after Kumagai and Oba) uses a static permittivity of 17 to 23 by axis. Of the structures in PBEsol, 48 began from random distortions, at charges of +1, 0, −1 and −3, and 32 of these came to no usable end. Where PBEsol left other forms near the best there, the lowest few were relaxed in r²SCAN too. Last, three in PBEsol began from the best structure of a nearby charge. That stage found no clearly lower state that is counted. Since the first supercell's size can decide between close structures, two more of them, at charges of 0 and −3, were relaxed in r²SCAN in a larger one too. No clearly lower state came of that.", "Only the nearest neighbours are listed, so longer bonds may be left out.", "Every value leaves out spin–orbit coupling, which in r²SCAN hardly changes the host's gap.", "The host was relaxed with its symmetry kept. On a coarser k-mesh that both codes took, VASP's gap with the supercell's PAW files differs from our DFT code's in HSE06 by +0.003 eV (+0.1%), and in DD-RSH-CAM by +0.014 eV (+0.2%).", "DD-RSH-CAM's share of exact exchange comes from the electronic permittivity in r²SCAN, and wasn't made self-consistent. Fitted to the screening in the random-phase approximation on r²SCAN's bands, its inverse range is 1.47 Å⁻¹.", "The search can still miss a lower structure. In 91 settled defects of a random sample, twelve further random starting structures at each charge that they held lowered the least energy at some Fermi level by over 0.1 eV in 11, in r²SCAN's first supercell. The median of those falls was 0.4 eV (17% of the gap), and the largest 1.9 eV. Counting unstable charges too, 27 of 424 states fell by over 0.1 eV. This record's values include no such further random structures.", "To scale any error here, 0.1 eV is 1.9% of this crystal's gap in HSE06. The tests and other runs of ours that the methods' notes cite mostly used earlier builds of the programs."], "on r²SCAN": ["Aligned by the mean electrostatic potential, HSE06's valence-band top lies 0.70 eV below r²SCAN's, and its conduction-band bottom 0.36 eV above r²SCAN's, whose gap is 4.15 eV with the supercell's settings. Unless it is said below, a deep level stays put while those edges move, so its depth changes by that edge's shift.", "With r²SCAN, VASP also relaxed the states that are stable or nearly so in a larger supercell, of 144 atoms whose images lie 12.5 Å apart, and corrected them likewise. That changed their energies by +0.04 eV at +1, +0.11 eV at 0, +0.10 eV at −1, −0.09 eV at −2, +0.05 eV at −2 with the hole trapped and +0.07 eV at −3. The results include those changes, while the structures and the relaxation that follows a capture are the first cell's. Any other charge takes the change of the nearest one that was repeated without a trapped carrier. Counting from the valence-band top, the first cell alone gave (+1/0) at 1.30 eV; (0/−1) at 1.48 eV; (−1/−3) at 1.59 eV.", "The level (−1/−3) takes more than one electron at once (negative U), and there the charge −2 lies 0.15 eV higher with its hole self-trapped (and its self-interaction taken out).", "At a charge of −3, it has 4 O at 1.95 to 2.44 Å, where Zr had 7 O at 2.05 to 2.27 Å (of which 3 O are now 2.38 to 2.65 Å away). At a charge of −1, it has 5 O at 1.96 to 2.26 Å, where Zr had 7 O at 2.05 to 2.27 Å (of which 2 O are now 2.58 Å away), and lies 0.3 Å off the site, and one O atom has moved 0.8 Å off its site, and two O have formed a bond of 1.50 Å. At a charge of 0, with one unpaired electron and 79% of the atoms' spin on two O, it has 4 O at 1.93 to 2.35 Å, where Zr had 7 O at 2.05 to 2.27 Å (of which 3 O are now 2.46 to 2.62 Å away), and lies 0.5 Å off the site, and one O atom has moved 1.0 Å off its site, and two O have formed a bond of 1.36 Å. At a charge of +1, it has 5 O at 1.92 to 2.09 Å, where Zr had 7 O at 2.05 to 2.27 Å (of which 2 O are now 2.60 to 2.65 Å away), and lies 0.8 Å off the site, and one O atom has moved 1.5 Å towards the defect's site, and two O have formed a bond of 1.43 Å.", "At a charge of 0 the defect can capture an electron from the conduction-band bottom, which frees 3.74 eV. The atoms then move, by 2.7 amu^½ Å in mass-weighted distance, and give 1.28 eV to phonons, so the emission peaks at 2.45 eV. Of that relaxation, 0.31 eV is the correction for the cell's size, mostly for the ions' polarisation beyond it. The motion and its forces are only those within the cell. By the forces that set off that motion, the phonons' mean energy is 80 meV, and so the Huang–Rhys factor is 16. That makes the band 0.75 eV wide at half its height in the cold, and 0.79 eV at 300 K. The two states' parabolas cross 1.2 eV up, which is the classical barrier to capture without light. Any error in HSE06's gap passes into these energies. Stiff modes rule the phonons' mean energy, so the Huang–Rhys factor is a lower bound. In our tests of an earlier version of this method in GaN, emission peaks were 0.15 to 0.9 eV too low, or 4 to 26% of its gap.", "With the Fermi level at the valence-band top, the formation energy is 7.59 eV at a charge of −2. By these runs that charge is never stable.", "O₂ is taken as no richer than at 1000 K and 1 bar, and all else is at 0 K. With the Fermi level less than 2.20 eV below the conduction-band bottom its energy is below zero, so it would form until it had pushed the Fermi level back.", "The size correction reaches 1.6 eV in the first supercell, so the energy at a charge of −3 is less sure. The charge 0 is stable by only 0.05 eV, which is within this method's error, so it may not be stable at all. HSE06 often makes so wide a gap too narrow, by a few tenths of an eV or, in the widest, by over 2 eV, so levels may lie further from one edge or both than is given, and one just inside the true gap may be missed. The edges' error also passes into the formation energies of charged states, and of those with a shallow or localised carrier.", "The search didn't go past a charge of +1, at which two O are bonded to each other. Such a state can often take a further hole, so a higher charge may be stable.", "The chemical potentials rest on energies at 0 K in r²SCAN, by our DFT code, of the elements, the host and any competing phases, each relaxed within its symmetry and searched for lower magnetic states in small cells. Those phases were picked from lists of known and predicted crystals by earlier calculations and learned potentials' estimates, so one may have been missed. Unmeasured cells that seem to be only the host with a little of the guest weren't counted.", "Between the charges +1 and 0 this Li's Bader charge changes by only 0.01 e, so the carriers that make that difference probably lie mostly on the host's atoms.", "Between the charges 0 and −1 this Li's Bader charge changes by only 0.01 e, so the carriers that make that difference probably lie mostly on the host's atoms.", "Between the charges −1 and −3 this Li's Bader charge changes by only 0.01 e, so the carriers that make that difference probably lie mostly on the host's atoms.", "This Li has no valence electron left to give once the defect's charge is −3, so at −1 and +1 the further holes are on the host's atoms."], "on HSE06": ["Our DFT code then relaxed the perfect cell and six of the defect's structures in HSE06, on the same lattice. The perfect cell's atoms moved by up to 0.01 Å, which gained 0.04 eV, and the defect's structures were given the same moves beforehand. The valence-band top and the gap of 5.29 eV are HSE06's by our DFT code for the crystal's own cell, whose atoms were relaxed likewise, but on a k-mesh and with its symmetry kept. That widened the gap by 0.08 eV.", "At each structure's end our DFT code searched for a lower electronic state, with the net spin free. The atoms were held in that search, so it can miss a state that is lower only once they have moved. For the states that count it found none more than 0.03 eV lower.", "With r²SCAN, VASP also relaxed the states that are stable or nearly so in a larger supercell, of 144 atoms whose images lie 12.5 Å apart, and corrected them likewise. That changed their energies by +0.04 eV at +1, +0.11 eV at 0, +0.10 eV at −1, +0.05 eV at −2 and +0.07 eV at −3. HSE06 wasn't run in that cell, and its energies at those charges are given the same changes. Any other charge takes the change of the nearest one that was repeated without a trapped carrier. Where its own hole is spread and not trapped, that state takes the change of the one without it.", "As the Fermi level rises through the gap, the defect's charge goes from +1 to −1, then −3. (+1/−1) lies 1.60 eV above the valence-band top and 3.68 eV below the conduction-band bottom. It takes more than one electron at once, but there the charge 0 lies 0.00 eV higher, so near that a negative U isn't shown. (−1/−3) lies 1.66 eV above the valence-band top and 3.63 eV below the conduction-band bottom. It takes more than one electron at once (negative U), and there the charge −2 lies 0.41 eV higher.", "Counting from the valence-band top, the study from r²SCAN's energies, in HSE06's gap of 5.21 eV on r²SCAN's structure, has (+1/0) at 1.38 eV; (0/−1) at 1.47 eV; (−1/−3) at 1.58 eV.", "At a charge of −3, it has 4 O at 1.94 to 2.47 Å, where Zr had 7 O at 2.05 to 2.27 Å (of which 3 O are now 2.39 to 2.66 Å away). At a charge of −1, it has 5 O at 1.95 to 2.26 Å, where Zr had 7 O at 2.05 to 2.27 Å (of which 2 O are now 2.60 Å away), and lies 0.3 Å off the site, and one O atom has moved 0.8 Å off its site, and two O have formed a bond of 1.46 Å. At a charge of +1, it has 5 O at 1.92 to 2.11 Å, where Zr had 7 O at 2.05 to 2.27 Å (of which 2 O are now 2.60 to 2.64 Å away), and lies 0.8 Å off the site, and one O atom has moved 1.6 Å off its site, and two O have formed a bond of 1.39 Å.", "The defect's own relaxation in HSE06 gained 0.12 eV at +1, 0.10 eV at 0, 0.05 eV at −1, 0.59 eV at −2 and 0.02 eV at −3.", "The following capture's numbers are only for information, and aren't settled, since one of its two states isn't counted as stable. At a charge of −1 the defect can capture an electron from the conduction-band bottom, which frees 3.22 eV. The atoms then move, by 5.6 amu^½ Å in mass-weighted distance, and give 3.54 eV to phonons, which is more than that, so it gives off no light. Of that relaxation, 0.28 eV is the correction for the cell's size, mostly for the ions' polarisation beyond it. The motion and its forces are only those within the cell. By the forces that set off that motion, the phonons' mean energy is 33 meV, and so the Huang–Rhys factor is 107. The two states' parabolas cross 0.01 eV up, which is the classical barrier to capture without light. Any error in HSE06's gap passes into these energies. This capture is at the level (−1/−2), 2.07 eV above the valence-band top and 3.22 eV below the conduction-band bottom. That isn't among the levels above, since the state at a charge of −2 misses being stable by 0.41 eV where it comes nearest. In that state, with one unpaired electron and 83% of the atoms' spin on one O, it has 5 O at 1.93 to 2.35 Å, where Zr had 7 O at 2.05 to 2.27 Å (of which 2 O are now 2.48 to 2.69 Å away).", "HSE06 often makes so wide a gap too narrow, by a few tenths of an eV or, in the widest, by over 2 eV, so levels may lie further from one edge or both than is given, and one just inside the true gap may be missed.", "This Li has no valence electron left to give once the defect's charge is −3, so at −1 and +1 the further holes are on the host's atoms."], "on DD-RSH-CAM": ["Our DFT code then relaxed the perfect cell and six of the defect's structures in DD-RSH-CAM, on the same lattice. The perfect cell's atoms moved by up to 0.06 Å, which gained 0.17 eV, and the defect's structures were given the same moves beforehand. The valence-band top and the gap of 6.33 eV are DD-RSH-CAM's by our DFT code for the crystal's own cell, whose atoms were relaxed likewise, but on a k-mesh and with its symmetry kept. That widened the gap by 0.17 eV. DD-RSH-CAM's share of exact exchange falls from 100% at short range to 21% at long range, which is the inverse of the crystal's electronic permittivity, and is half way between at 0.3 Å. Where a band edge is made of d levels whose shell isn't full, DD-RSH-CAM's gap can be far too wide: by 1 to 3 eV in the monoxides from MnO to NiO (Liu et al., 2020, J. Phys.: Condens. Matter 32, 015502). In our tests it is 0.7 eV too wide in TiO₂, whose shell is empty, and in LiCoO₂, whose cobalt has no moment, it is 6.5 eV where HSE06 gives 4.2.", "At each structure's end our DFT code searched for a lower electronic state, with the net spin free. The atoms were held in that search, so it can miss a state that is lower only once they have moved. For the states that count it found none more than 0.03 eV lower.", "With r²SCAN, VASP also relaxed the states that are stable or nearly so in a larger supercell, of 144 atoms whose images lie 12.5 Å apart, and corrected them likewise. That changed their energies by +0.04 eV at +1, +0.11 eV at 0, +0.10 eV at −1, +0.05 eV at −2 and +0.07 eV at −3. DD-RSH-CAM wasn't run in that cell, and its energies at those charges are given the same changes. Any other charge takes the change of the nearest one that was repeated without a trapped carrier. Where its own hole is spread and not trapped, that state takes the change of the one without it.", "As the Fermi level rises through the gap, the defect's charge goes from +1 to 0, then −3. (+1/0) lies 2.25 eV above the valence-band top and 4.08 eV below the conduction-band bottom. (0/−3) lies 2.38 eV above the valence-band top and 3.95 eV below the conduction-band bottom. It takes more than one electron at once (negative U), and there the charge −1 lies 0.03 eV higher and −2 lies 0.17 eV higher.", "Counting from the valence-band top, the study from r²SCAN's energies, in HSE06's gap of 5.2 eV, has (+1/0) at 1.38 eV; (0/−1) at 1.47 eV; (−1/−3) at 1.58 eV. That puts (+1/0) 3.83 eV, (0/−1) 3.74 eV and (−1/−3) 3.63 eV below HSE06's conduction-band bottom.", "At a charge of −3, it has 3 O at 1.95 to 2.15 Å, where Zr had 7 O at 2.05 to 2.30 Å (of which 4 O are now 2.42 to 2.67 Å away), and lies 0.3 Å off the site. At a charge of 0, with one unpaired electron and 93% of the atoms' spin on two O, it has 3 O at 1.91 to 2.08 Å, where Zr had 7 O at 2.05 to 2.30 Å (of which 4 O are now 2.40 to 2.73 Å away), and lies 0.6 Å off the site, and one O atom has moved 1.1 Å off its site, and two O have formed a bond of 1.28 Å. At a charge of +1, it has 5 O at 1.91 to 2.14 Å, where Zr had 7 O at 2.05 to 2.30 Å (of which 2 O are now 2.60 to 2.66 Å away), and lies 0.8 Å off the site, and one O atom has moved 1.7 Å off its site, and two O have formed a bond of 1.38 Å.", "The defect's own relaxation in DD-RSH-CAM gained 0.28 eV at +1, 0.20 eV at 0, 0.08 eV at −1, 0.05 eV at −2 and 0.04 eV at −3.", "The following capture's numbers are only for information, and aren't settled, since one of its two states isn't counted as stable. At a charge of 0 the defect can capture an electron from the conduction-band bottom, which frees 3.92 eV. The atoms then move, by 2.9 amu^½ Å in mass-weighted distance, and give 1.68 eV to phonons, so the emission peaks at 2.25 eV. Of that relaxation, 0.33 eV is the correction for the cell's size, mostly for the ions' polarisation beyond it. The motion and its forces are only those within the cell. By the forces that set off that motion, the phonons' mean energy is 103 meV, and so the Huang–Rhys factor is 16. That makes the band 0.98 eV wide at half its height in the cold, and 1.00 eV at 300 K. The two states' parabolas cross 0.75 eV up, which is the classical barrier to capture without light. Any error in DD-RSH-CAM's gap passes into these energies. This capture is at the level (0/−1), 2.41 eV above the valence-band top and 3.92 eV below the conduction-band bottom. That isn't among the levels above, since the state at a charge of −1 misses being stable by 0.03 eV where it comes nearest. In that state, it has 5 O at 1.95 to 2.28 Å, where Zr had 7 O at 2.05 to 2.30 Å (of which 2 O are now 2.62 Å away), and lies 0.4 Å off the site, and one O atom has moved 0.9 Å off its site, and two O have formed a bond of 1.45 Å.", "The search can miss holes that are trapped on separate anions, and the hybrid was given a further start for them only where its notes say so, on one choice of atoms. So a state with several holes may lie lower than any here, by some tenths of an eV or more, which would move or add levels on the valence band's side.", "This Li has no valence electron left to give once the defect's charge is −3, so at +1 the further holes are on the host's atoms."]}, "run_times": ["HSE06 single point, with a search for lower states, in our DFT code, 2 runs (72 atoms): 17 to 19 s each on one H200.", "HSE06 relaxation, with a search for lower states, in our DFT code, 7 runs (72 atoms): 11 to 32 s each on one H200.", "HSE06 band edges of the host in our DFT code (12 atoms): 12 s on 16 vCPUs (AMD EPYC).", "HSE06 relaxation of the host's own cell in our DFT code (12 atoms): 41 s on 8 vCPUs (AMD EPYC).", "HSE06 band edges of the host in our DFT code (12 atoms): 31 s on 8 vCPUs (Intel Xeon).", "DD-RSH-CAM single point, with a search for lower states, in our DFT code, 2 runs (72 atoms): 12 to 23 s each on one H200.", "DD-RSH-CAM relaxation, with a search for lower states, in our DFT code, 7 runs (72 atoms): 17 to 49 s each on one H200.", "DD-RSH-CAM band edges of the host in our DFT code (12 atoms): 20 s on 16 vCPUs (AMD EPYC).", "DD-RSH-CAM relaxation of the host's own cell in our DFT code (12 atoms): 230 s on 8 vCPUs (Intel Xeon).", "DD-RSH-CAM band edges of the host in our DFT code (12 atoms): 51 s on 8 vCPUs (AMD EPYC).", "HSE06 single point of a reference in our DFT code, 2 runs (1 to 2 atoms): 10 to 41 s each on 8 vCPUs (AMD EPYC).", "r²SCAN single point, with a search for lower states, in our DFT code, 5 runs (72 atoms): 36 to 78 s each on 8 vCPUs (AMD EPYC).", "r²SCAN single point of a reference in our DFT code, 2 runs (1 to 2 atoms): 3 to 8 s each on 8 vCPUs (AMD EPYC).", "G₀W₀ of the host in our DFT code (12 atoms): 22 s on 16 vCPUs (AMD EPYC).", "G₀W₀ of a doped supercell in our DFT code, 2 runs (72 atoms): 56 to 59 s each on 16 vCPUs (AMD EPYC)."]}